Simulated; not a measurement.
{"material": "amorphous Hf₂Si₂O₅N₂", "defect": "F in place of O", "method": "These results are calculated by density functional theory, in the hybrid HSE06 unless a key names another functional. The film is modelled by 6 periodic cells, with no surface, which were chosen from 12 for a low energy, a wide gap and few dangling bonds. First the learned potential PET-MAD-S 1.6 quenched them from the melt at about 70 K/ps, with springs to keep hot anions from pairing. r²SCAN then aged each by keeping whichever of over 100 local disturbances lowered it, and r²SCAN+rVV10 relaxed it to zero stress. Plain r²SCAN then relaxed its atoms once more. Each site is a random O atom of a cell. The film only relaxes about the defect, and isn't melted or annealed with it, so an impurity that was there during growth may be bonded otherwise. Our plane-wave PAW DFT code relaxed each charge at fixed volume and spin, first in r²SCAN (500 eV) from distorted starts and from the neighbouring charges' structures, and then in HSE06 (450 eV) from the best of those, at Γ. Spin–orbit coupling and zero-point motion are left out. Charged cells have Kumagai and Oba's correction, and vertical levels that of Gake et al., both in our own code, with the film's dielectric constants from perturbation theory in r²SCAN, at Γ in one to three of its cells.", "known_error": "In our tests, mostly on vacancies, H and main-group guests in oxides and nitrides, a site's thermodynamic level in HSE06 moved by 0.05 eV in VASP at the same structures (root mean square), by 0.2 in a cell four times as large, and by 0.2 with 60% more starts, which moved a mean of six sites by 0.1. Most hardly moved, and a few by 1 eV or more. Those starts moved HSE06's vertical levels by 0.4 eV, and formation energies in both HSE06 and r²SCAN by 0.2, apart from two sites in Si₃N₄. Where we compared them, HSE06's gaps of such cells lay from about 1.5 eV under measured ones (SiO₂ and AlN) to about 1 over (Nb₂O₅), so whether a level near an edge is in a real film's gap isn't settled.", "check_against_measurements": "We found no measured level of an identified defect in an amorphous nitride. In HSE06, eleven vertical levels in amorphous oxides were 0.9 eV from measured absorption, photoemission and detrapping energies (root mean square), which misses our bar of 0.6, though an absorption also has the attraction that these leave out. The error in a change was 1.2 eV, against 2.1 for predicting none. HSE06's thermodynamic levels in two silicate glasses failed against redox potentials in melts: under 80% of pairs were in order, and changes were worse than predicting none. A melt compensates each charge and these cells don't, and the errors follow the defect's charge, by about 1 eV for each unit.", "definitions": "A level is the Fermi level at which two relaxed charges are equal in energy, whatever barrier lies between them. A vertical level keeps the atoms of its first charge, and has no attraction between electron and hole. Each method's edges are its own highest filled and lowest empty levels of the same cell with nothing added. They can be tail states, and they and the film's own traps can lie on the miscoordinated atoms that a fast quench leaves. U is the level at which a charge gains an electron less that at which it loses one. It is given only at sites where every carrier is on or beside the defect, so its mean needn't be the difference of the mean levels. A carrier counts as spread if under about half of it lies in a sphere of 15 atoms' volume. So small a cell can't hold a shallow, hydrogen-like state. A state with no unpaired electron is spin-restricted. Each method has its own state of each charge, which is the lowest that it found, except that one with a spread carrier has to be 0.7 eV lower to count, and one with a carrier trapped elsewhere 0.5 eV. Charges that weren't tried can be lower, as the film itself can trap further carriers. A bond is any contact within 0.45 Å of the covalent radii's sum that no third atom bridges at over 80°. Formation energies have the Fermi level at the method's own valence edge, and exchange atoms with F₂ molecules and O₂ molecules. They leave out what the glass itself gained, where undoing the defect shows a gain. An atom's spin or share is that in its Voronoi cell.", "charges_tried": ["+1", "0", "−1"], "site": "4 of 6", "place_angstrom": [8.03, 4.54, 6.93], "bonds_of_the_O_that_was_there_in_r2scan": "Si at 1.60, Hf at 1.96 Å", "the_host_cells_atoms_by_number_of_bonds_in_r2scan": {"Hf": {"5": 7, "6": 10, "7": 2, "9": 1}, "N": {"3": 12, "4": 8}, "O": {"2": 21, "3": 29}, "Si": {"4": 19, "5": 1}}, "structure_before_relaxing_made_from_the_r2scan_host": {"lattice_angstrom": [[10.876, -0.064, -0.208], [-0.064, 11.077, -0.252], [-0.207, -0.256, 11.695]], "positions_angstrom": {"Hf1": [4.78, 10.76, 4.33], "Hf2": [4.6, 4.97, 7.13], "Hf3": [8.33, 6.34, 6.22], "Hf4": [5.16, 3.08, 9.85], "Hf5": [0.09, 10.51, 6.63], "Hf6": [8.18, 7.62, 2.85], "Hf7": [7.34, 10.61, 2.22], "Hf8": [6.65, -0.38, 10.93], "Hf9": [1.3, 1.28, 0.93], "Hf10": [2.22, 3.99, 10.44], "Hf11": [4.92, 8.63, 1.07], "Hf12": [3.78, 6.69, 9.64], "Hf13": [10.32, 2.46, 8.62], "Hf14": [0.69, 7.73, 10.58], "Hf15": [10.52, 0.1, 3.29], "Hf16": [7.01, 2.77, 0.82], "Hf17": [1.5, 6.82, 6.31], "Hf18": [8.03, 11.08, 7.68], "Hf19": [4.77, 5.28, 1.6], "Hf20": [4.99, 7.99, 6.64], "N21": [1.23, 8.74, 6.93], "N22": [5.94, 4.15, 11.49], "N23": [5.22, 6.91, -0.14], "N24": [10.38, 5.94, 6.03], "N25": [1.42, 2.44, 9.31], "N26": [2.34, 0.2, 10.92], "N27": [2.92, 3.88, 3.04], "N28": [2.6, 6.42, 4.58], "N29": [2.5, 8.68, 9.62], "N30": [9.64, 3.83, 10.02], "N31": [3.97, 4.68, 9.17], "N32": [8.99, 10.16, 6.06], "N33": [3.35, 6.75, 7.4], "N34": [7.63, 6.15, 10.36], "N35": [4.21, 8.77, 4.86], "N36": [0.73, 7.76, 0.91], "N37": [2.93, 9.2, 0.6], "N38": [7.1, 5.98, 1.68], "N39": [9.95, 5.52, 0.33], "N40": [0.99, 3.45, 0.55], "O41": [4.41, 1.54, 3.95], "O42": [8.0, 5.79, 4.16], "O43": [3.06, 1.56, 1.74], "O44": [8.05, 7.36, 7.91], "O45": [10.43, 0.84, 11.08], "O46": [8.97, 2.98, 0.71], "O47": [1.92, 6.05, 10.22], "O48": [5.91, 6.26, 6.28], "O49": [10.16, 6.56, 9.58], "O50": [6.83, 10.48, 4.31], "O51": [2.95, 5.06, 0.72], "O52": [0.26, 1.72, 2.59], "O53": [1.83, -0.13, 8.32], "O54": [3.73, 4.13, 5.65], "O55": [3.91, 1.2, 8.81], "O56": [4.19, 7.27, 2.45], "O57": [6.6, 0.81, 1.16], "O58": [8.64, 1.17, 3.49], "O59": [5.48, 5.11, 3.51], "O60": [5.2, 10.19, 2.43], "O61": [0.64, 0.15, 5.17], "O62": [4.99, 0.52, 6.43], "O63": [2.11, 8.69, 3.16], "O64": [3.95, 9.69, 7.68], "O65": [9.67, 3.47, 4.57], "O66": [7.55, 3.47, 2.97], "O67": [4.72, 9.78, 11.01], "O68": [9.97, 7.06, 2.67], "O69": [0.77, 10.41, 1.72], "O70": [10.16, 0.51, 8.09], "O71": [6.14, -0.03, 8.81], "O72": [5.58, 7.3, 8.75], "O73": [7.81, 8.03, 4.84], "O74": [7.32, 2.53, 5.41], "O75": [7.0, 8.71, 1.55], "O76": [5.14, 3.16, 1.84], "O77": [10.6, 3.35, 6.96], "O78": [6.58, 9.43, 6.66], "O79": [10.43, 9.32, 10.37], "O80": [1.26, 4.31, 5.27], "O81": [3.6, 2.69, 10.92], "O82": [9.02, 9.62, 2.91], "O83": [6.49, 1.7, 10.66], "O84": [7.12, 8.82, 10.09], "O85": [5.87, 3.34, 7.69], "O86": [8.47, -0.17, 9.84], "O87": [0.91, 5.44, 2.44], "O88": [8.6, 10.68, 0.28], "O89": [8.11, 2.01, 7.83], "Si90": [10.18, 3.81, 0.02], "Si91": [-0.07, 6.49, 1.67], "Si92": [9.51, 10.56, 10.77], "Si93": [2.67, 4.69, 4.55], "Si94": [1.86, 4.35, 1.74], "Si95": [8.36, 2.63, 4.15], "Si96": [4.78, 0.11, 7.95], "Si97": [7.03, 5.05, 3.13], "Si98": [7.62, 9.53, 5.4], "Si99": [3.04, 9.82, 10.88], "Si100": [2.33, 9.36, 8.07], "Si101": [9.25, 5.5, 10.38], "Si102": [1.62, 9.0, 1.64], "Si103": [3.32, 7.76, 3.81], "Si104": [7.16, 7.45, 9.27], "Si105": [10.62, 4.28, 5.64], "Si106": [7.31, 3.11, 6.94], "Si107": [6.72, 6.01, -0.08], "Si108": [2.34, 1.04, 9.47], "Si109": [3.94, 2.45, 2.72], "F110": [8.03, 4.54, 6.93]}}, "gap_in_hse06_ev": 4.31, "gap_in_r2scan_ev": 3.32, "levels": [{"charges": "+1/0", "above_valence_edge_in_hse06_ev": 3.82, "below_conduction_edge_in_hse06_ev": 0.49, "above_valence_edge_in_r2scan_ev": 3.11, "notes_on_hse06": ["Here the spin changes on the atoms beside the F, and hardly on the F itself."]}, {"charges": "0/−1", "above_valence_edge_in_hse06_ev": 2.73, "below_conduction_edge_in_hse06_ev": 1.58, "above_valence_edge_in_r2scan_ev": 2.1, "notes_on_hse06": ["Here the spin changes on the atoms beside the F, and hardly on the F itself."]}, {"charges": "+1/−1", "above_valence_edge_in_hse06_ev": 3.27, "below_conduction_edge_in_hse06_ev": 1.04, "above_valence_edge_in_r2scan_ev": 2.6}], "vertical_levels": [{"from_charge": "0", "to_charge": "+1", "above_valence_edge_in_hse06_ev": 1.64, "below_conduction_edge_in_hse06_ev": 2.67}, {"from_charge": "−1", "to_charge": "0", "above_valence_edge_in_hse06_ev": 1.1, "below_conduction_edge_in_hse06_ev": 3.21}], "u_by_charge_in_hse06_ev": {"0": -1.09}, "states_in_hse06": [{"charge": "+1", "unpaired_electrons": 0, "lowest_of_the_charges_tried_at_fermi_levels": "below 3.27 eV", "formation_energy_in_hse06_ev": -1.79, "formation_energy_in_r2scan_ev": -1.11, "correction_included_in_hse06_ev": 0.16, "bonds_of_the_added_F": "Si at 1.66, Hf at 2.19 Å", "unpaired_electrons_tried_in_either_method": [0], "starts": {"HSE06": 1, "r²SCAN": 8}, "largest_force_ev_per_angstrom": 0.022, "relaxed_positions_of_atoms_that_moved_over_0.15_angstrom": {"O80": [1.27, 4.42, 5.38]}}, {"charge": "0", "unpaired_electrons": 1, "carriers": "on or beside the defect", "formation_energy_in_hse06_ev": 2.03, "formation_energy_in_r2scan_ev": 1.99, "bonds_of_the_added_F": "Si at 1.80, Hf at 2.12 Å", "atoms_with_most_spin": [{"atom": "Hf18", "spin": 0.3, "from_the_added_atom_angstrom": 4.4, "bonds": "O at 1.99, N at 2.08, O at 2.09, O at 2.15, O at 2.16, O at 2.60 Å"}, {"atom": "Si106", "spin": 0.29, "from_the_added_atom_angstrom": 1.8, "bonds": "O at 1.61, O at 1.63, O at 1.64, F at 1.80 Å"}, {"atom": "O89", "spin": 0.1, "from_the_added_atom_angstrom": 2.5, "bonds": "Si at 1.61, Hf at 2.09, Hf at 2.19 Å"}], "other_minima": [{"uncorrected_energy_over_this_in_hse06_ev": -0.31, "unpaired_electrons": 1, "carriers": "some trapped elsewhere in the film"}], "unpaired_electrons_tried_in_either_method": [1], "starts": {"HSE06": 2, "r²SCAN": 12}, "largest_force_ev_per_angstrom": 0.025, "relaxed_positions_of_atoms_that_moved_over_0.15_angstrom": {"Hf18": [8.01, 11.24, 7.64], "O62": [4.84, 0.47, 6.41], "O89": [8.28, 2.24, 8.04], "Si106": [7.19, 2.76, 6.96], "F110": [7.9, 4.42, 6.87]}}, {"charge": "−1", "unpaired_electrons": 0, "carriers": "on or beside the defect", "lowest_of_the_charges_tried_at_fermi_levels": "above 3.27 eV", "formation_energy_in_hse06_ev": 4.76, "formation_energy_in_r2scan_ev": 4.09, "correction_included_in_hse06_ev": 0.13, "bonds_of_the_added_F": "Hf at 1.92 Å", "other_minima": [{"uncorrected_energy_over_this_in_hse06_ev": 0.24, "unpaired_electrons": 0}], "unpaired_electrons_tried_in_either_method": [0, 2], "starts": {"HSE06": 2, "r²SCAN": 25}, "largest_force_ev_per_angstrom": 0.02, "relaxed_positions_of_atoms_that_moved_over_0.15_angstrom": {"O62": [4.63, 0.42, 6.41], "O74": [7.37, 2.75, 5.41], "O89": [8.26, 2.17, 7.96], "Si106": [6.96, 2.2, 6.92], "F110": [8.04, 4.73, 7.09]}}]}